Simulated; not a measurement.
{"formula": "C4H6CuO5", "space_group": "Pmn2_1", "property": "electronic permittivity and Born charges", "method": {"name": "HSE06 perturbation theory, with the ions held, on the structure from r²SCAN+rVV10, in its magnetic order", "program": "dft", "known_error": "In our tests of HSE06 on 15 magnetic insulators, beside four in which it gave no value or didn't finish, the electronic permittivity was typically 6% from the measured one, and no crystal's mean error was much over 10%, except in two compounds of Eu, whose values were 20 and 51% too high, but no tested crystal was molecular or hydrogen-bonded or was made of layers or chains."}, "notes": ["The indices and the reflectance, at normal incidence, hold well below the gap and above the vibrations, and the polarisability is by Clausius and Mossotti's relation. A single permittivity is a mean over directions, and the single index and the reflectance follow from the mean electronic permittivity. The principal indices are listed lowest first, and the birefringence is their spread.", "Tensors have x along a and y in the plane of a and b, and a Born tensor is that of the atom at its site's listed position, with a row for each direction of the field. An element's sites are numbered in the structure's order.", "The structure's stability wasn't tested in HSE06.", "The remaining notes are on the crystal's structure and ground state.", "r²SCAN binds monovalent Cu in oxides too weakly against divalent Cu and the metal, by about 0.1 eV for each Cu atom in our test against measurement. So it makes Cu₂O unstable against CuO and Cu, though the real one is stable.", "Without a U, the gap in r²SCAN+rVV10 of a compound with moments on an open d shell can be several times too narrow.", "r²SCAN+rVV10 can choose the wrong magnetic order, or give one to a crystal that really has none."], "caution": "The crystal's structure or ground state is in some doubt; see the notes after the results.", "structure": {"cell": {"a": 7.031, "b": 6.029, "c": 6.579}, "sites": [["Cu", "2a", 0, 0.0851, 0], ["H", "2a", 0, 0.4732, 0.5446], ["H", "2a", 0, 0.5861, 0.0872], ["H", "4b", 0.1103, 0.8575, 0.7054], ["H", "4b", 0.1264, 0.3275, 0.3547], ["C", "2a", 0, 0.427, 0.3843], ["C", "2a", 0, 0.631, 0.2492], ["C", "4b", 0.1769, 0.7748, 0.275], ["O", "2a", 0, 0.8006, 0.7784], ["O", "4b", 0.1958, 0.9478, 0.1667], ["O", "4b", 0.2005, 0.2842, 0.9028]], "relaxed_in": "r²SCAN+rVV10", "starting_structure": "a measured one from the Crystallography Open Database"}, "values": {"electronic_permittivity": 2.68, "refractive_index": 1.64, "principal_refractive_indices": [1.602, 1.615, 1.691], "birefringence": 0.089, "reflectance_below_the_gap": 0.058, "electronic_polarisability_Å3_per_formula_unit": 11.9, "electronic_permittivity_tensor": [[2.86, 0, 0], [0, 2.57, 0], [0, 0, 2.61]], "born_charges_e": [{"site": "Cu", "mean": 2.08, "tensor": [[2.35, 0, 0], [0, 1.74, -0.37], [0, -0.61, 2.16]]}, {"site": "H1", "mean": 0.07, "tensor": [[0.13, 0, 0], [0, 0.08, 0.02], [0, -0.01, 0.01]]}, {"site": "H2", "mean": 0.15, "tensor": [[0.11, 0, 0], [0, 0.15, 0.11], [0, 0.05, 0.2]]}, {"site": "H3", "mean": 0.55, "tensor": [[0.75, 0.27, -0.1], [0.23, 0.52, -0.03], [-0.11, 0.08, 0.38]]}, {"site": "H4", "mean": 0.03, "tensor": [[-0.02, 0.08, 0.05], [0.12, 0.01, 0.03], [0.05, 0.01, 0.1]]}, {"site": "C1", "mean": -0.02, "tensor": [[0.03, 0, 0], [0, -0.01, -0.08], [0, 0.04, -0.08]]}, {"site": "C2", "mean": -0.27, "tensor": [[-0.74, 0, 0], [0, 0.04, -0.25], [0, 0, -0.1]]}, {"site": "C3", "mean": 1.73, "tensor": [[1.86, -0.03, 1.1], [0.33, 1.49, -0.7], [0.61, -1.33, 1.85]]}, {"site": "O1", "mean": -1.07, "tensor": [[-1.2, 0, 0], [0, -0.99, -0.09], [0, -0.36, -1.03]]}, {"site": "O2", "mean": -1.37, "tensor": [[-1.06, 0.1, -0.4], [-0.28, -1.64, 0.58], [-0.11, 1.11, -1.41]]}, {"site": "O3", "mean": -1.42, "tensor": [[-1.89, -0.12, 1.03], [0.04, -0.88, -0.26], [0.96, -0.26, -1.49]]}]}, "ground_state": {"method": "r²SCAN+rVV10", "program": "dft", "energy_above_hull_meV_per_atom": 114, "magnetic_order": "ferromagnetic", "kind_of_order_is_decided_in_this_method": false}, "notes_on_the_results": {"notes": ["Light that passes straight through the layers has indices of 1.615 and 1.691, which differ by 0.076.", "The remaining notes are on the crystal's structure and ground state.", "Its volume ends 5% smaller than in the measured structure from which it began. The calculation leaves out thermal and zero-point expansion.", "The magnetic order is undecided, since the lowest states are too close to rank with confidence."]}, "run_times": {"this_property": ["HSE06 single point (32 atoms, 3×3×3 k-mesh, spin-polarised): 34 s on 16 vCPUs (AMD EPYC).", "HSE06 DFPT permittivity and Born charges with their ground state (32 atoms, 3×3×3 k-mesh, further k-points of its own for the field's response, spin-polarised): 2.1 min on 32 vCPUs (AMD EPYC).", "Together these used 77 vCPU-minutes."]}}